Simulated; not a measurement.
{"formula": "MgAlF5", "space_group": "Immm", "property": "surface energy and band edges", "of": {"face": "(0 1 0)", "termination": "F, with MgAlF3 at 1.24 Å beneath it as cut"}, "method": {"name": "r²SCAN on a slab, with HSE06 for the band edges that are marked so", "program": "dft", "known_error": "In our tests on ten faces, ionisation energies were on average 0.4 eV off in HSE06 and 0.8 in r²SCAN, and up to 1.1 and 1.7 too low (MgO), and seven faces' affinities 0.3 and 0.4 eV off on average, and up to 0.9 and 1.2; the surface energy is untested."}, "notes": ["The band edges are the crystal's own, and leave out the face's states in the gap.", "The cut breaks 7.7 Al–F (1.82 Å) bonds per nm², for the two new faces together.", "The slab is bare and stoichiometric. A learned potential (PET-OMat) chose its cut and starting positions, from which r²SCAN relaxed it, with its middle held. A reconstruction may have been missed.", "The remaining notes are on the crystal's structure and ground state.", "The gap of a halide in r²SCAN is typically 25 to 35% too narrow, by our tests."], "caution": "Some of these results are doubtful; see the notes after them.", "structure": {"cell": {"a": 3.515, "b": 6.126, "c": 7.347}, "sites": [["Mg", "2a", 0, 0, 0], ["Al", "2c", 0.5, 0.5, 0], ["F", "2d", 0.5, 0, 0.5], ["F", "4h", 0, 0.2979, 0.5], ["F", "4i", 0, 0, 0.2575]], "relaxed_in": "r²SCAN", "starting_structure": "a calculated one, made by putting other elements into a structure from the Materials Project or the Crystallography Open Database and relaxing it with the learned potential PET-OMat", "slab": {"atoms": 42, "thickness_A": 18.4, "surface_cell": {"a": 3.52, "b": 7.35, "gamma": 90.0}}}, "values": {"surface_energy_J_per_m2": 0.69, "ionisation_energy_eV": 9.91, "electron_affinity_eV": 2.0, "ionisation_energy_hse06_eV": 11.06, "electron_affinity_hse06_eV": 1.71, "gap_at_face_eV": 6.92, "filled_surface_states_above_valence_top_eV": 0.99, "tensile_surface_stress_averaged_over_directions_N_per_m": 0.2, "outer_atoms_move_out_from_slab_middle_A": {"F": 0.07}}, "ground_state": {"method": "r²SCAN", "program": "dft", "energy_above_hull_meV_per_atom": 46, "magnetic_order": "none"}, "notes_on_the_results": {"notes": ["The surface energy isn't converged with thickness: a thinner slab gives 0.61 J/m².", "The gap is wider than any in our tests, so the band edges may be off by more than in those.", "The surface stress isn't converged with thickness: a thinner slab gives -1.8 N/m.", "The remaining notes are on the crystal's structure and ground state.", "Another structure of this formula, one built by analogy in space group C2/c, lies 9 meV per atom below the crystal."]}, "run_times": {"this_property": ["The learned potential PET-OMat, first guess at the structure, which DFT may not use (7 atoms): 8 s on 4 vCPUs (AMD EPYC).", "The learned potential PET-OMat, screening and relaxations of candidate slabs, 3 runs (at most 128 atoms): from 1.7 min (1 face) to 10 min (13 faces) on 16 vCPUs (AMD EPYC), summing to 14 min.", "r²SCAN relaxation in a fixed cell, 6 runs (cell with vacuum): from 11 s (28 atoms, 15 k-points, 10 steps) to 42 s (56 atoms, 8 k-points, 7 steps) on 16 vCPUs, summing to 3.1 min.", "r²SCAN single point, 5 runs: from 9 s (7 atoms, 144 k-points) to 43 s (28 atoms, 18 k-points, cell with vacuum) on 4 vCPUs (Intel Xeon), summing to 1.8 min.", "r²SCAN single point, 7 runs (cell with vacuum): from 8 s (56 atoms, 6 k-points) to 24 s (84 atoms, 8 k-points) on 16 vCPUs, summing to 97 s.", "r²SCAN single point with band energies, 3 runs (cell with vacuum): from 41 s to 44 s (both of those: 84 atoms, 8 k-points, bands at 22 k-points) on 16 vCPUs, summing to 2.1 min.", "r²SCAN single point with band energies, 2 runs (7 atoms, bands at 1 k-point): 7 s (81 k-points) and 7 s (108 k-points) on 4 vCPUs (Intel Xeon).", "HSE06 single point with band energies (7 atoms, 81 k-points, bands at 1 k-point): 7 s on 16 vCPUs (Intel Xeon).", "HSE06 single point, 3 runs (cell with vacuum): from 48 s (28 atoms, 8 k-points) to 1.9 min (56 atoms, 6 k-points) on 16 vCPUs, summing to 3.5 min.", "Together these used 6.7 vCPU-hours.", "These runs were for 3 cuts of its faces together."]}}